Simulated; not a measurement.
{"formula": "Li10PbSi2O10", "space_group": "C2/m", "property": "lattice thermal conductivity", "of": {"temperature_K": 300}, "method": {"name": "the phonons' Boltzmann equation with three-phonon, four-phonon and isotope scattering, and wave-like tunnelling between branches, on forces from r²SCAN", "program": "The DFT code, phono3py 4.13 and FourPhonon 1.3, with our own scripts for the force constants", "known_error": "In our tests near 300 K, some in PBEsol, crystals that were too anharmonic for this method or had imaginary modes came out at 0.3 to 4 times the measured value."}, "notes": ["The crystal is taken as perfectly ordered, and any mixing of its elements on one kind of site, as in a solid solution, would usually lower the conductivity, and greatly if their masses differ widely.", "An element's sites are numbered in the order in which the structure lists them.", "Wavevectors q are in the reciprocal axes of the conventional cell.", "The vibrations are calculated without spin–orbit coupling, which can shift them with such heavy atoms.", "The remaining notes are on the crystal's structure and ground state.", "The gap in r²SCAN is typically 20 to 30% too narrow, by our tests.", "With spin–orbit coupling a gap in r²SCAN is usually too narrow, so it needn't be nearer the real one than the gap without."], "caution": "Some of these results are doubtful; see the notes after them.", "values": {"conductivity_W_per_m_K": null}, "structure": {"cell": {"a": 29.727, "b": 6.039, "c": 5.116, "beta": 99.46}, "sites": [["Li", "4i", 0.0078, 0, 0.7602], ["Li", "4i", 0.1761, 0, 0.4298], ["Li", "4i", 0.2298, 0, 0.1358], ["Li", "4i", 0.368, 0, 0.5137], ["Li", "8j", 0.0641, 0.214, 0.2298], ["Li", "8j", 0.1318, 0.2801, 0.0376], ["Li", "8j", 0.1949, 0.2586, 0.793], ["Pb", "4i", 0.461, 0, 0.2118], ["Si", "4i", 0.1005, 0, 0.6956], ["Si", "4i", 0.2807, 0, 0.6882], ["O", "4g", 0, 0.2501, 0], ["O", "4i", 0.0506, 0, 0.5031], ["O", "4i", 0.0946, 0, 0.01], ["O", "4i", 0.2277, 0, 0.739], ["O", "4i", 0.2856, 0, 0.3762], ["O", "4i", 0.4082, 0, 0.8566], ["O", "8j", 0.1298, 0.2186, 0.6437], ["O", "8j", 0.1937, 0.2741, 0.1756]], "relaxed_in": "r²SCAN", "starting_structure": "a calculated one from the Materials Project"}, "ground_state": {"method": "r²SCAN", "program": "dft", "energy_above_hull_meV_per_atom": 2, "magnetic_order": "none"}, "notes_on_the_results": {"notes": ["The conductivity isn't settled, since at 300 K the calculated widths of its phonons are on average 22.9% of their frequencies, counting none as over 100%, and we trust this perturbation theory only up to 8%. Without four-phonon scattering, whose calculated rates are unsure once they are so high, the mean width would be 14.3%. The fitted force constants give no imaginary phonon.", "The solution itself came to 1.14 W/(m K), as a mean over directions. That and the figures below may be far off, and count as no values. In our tests, crystals that were too anharmonic mostly came out at 0.4 to 0.9 times their measured conductivities, but CuI at 4 times. The force constants were fitted to the forces in 70 randomly displaced supercells, with Born charges found by perturbation theory with r²SCAN.", "By direction, the solution came to 1.11 W/(m K) along a, 1.16 along b and 1.14 along c. These values by direction aren't settled, since the mesh of phonons is too coarse for them.", "The heat capacity is 2.94 MJ/(m³ K). In displacements as large as classical thermal motion's, the cubic forces are 18% of the harmonic ones. The strongest bonds set that figure, which says little of a loosely held atom. Over all the modes, most of which carry little heat, the phonons' widths are on average 22.9% of their frequencies, and would be 14.3% without four-phonon scattering. Four-phonon collisions make 25% of the scattering of those that carry the heat.", "Half of the heat is carried by phonons below 116 cm⁻¹, and nine tenths below 546, in a spectrum that reaches 1011 and whose widest gap runs from 684 to 823. Half is carried by free paths of over 0.43 nm, in modes that hold 2.5% of the heat capacity. Half is carried by phonons that are faster than 1.6 km/s, and half by those that live longer than 0.32 ps. These medians follow whichever modes still carry the heat, so more scattering can raise them.", "By frequency, in steps of 100 cm⁻¹ from zero, the shares of the heat are 47, 12, 9, 10, 8, 6 and 3%, with 4% above 700. By branch, counted from the lowest at each wavevector, the first 6 carry 1, 27, 1, 10, 2 and 3%, and the other 132 together 56%.", "These are the 8 modes with the largest shares of the heat on this mesh of 90 wavevectors, each with its number of equivalent wavevectors, its frequency, speed and lifetime, and their joint share: branch 2 at q = (1/3, 0, 0), ×2, 14 cm⁻¹, 3.6 km/s, 25 ps, 11.3%; branch 2 at q = (1/3, 0, −1/5), ×2, 44 cm⁻¹, 2.3 km/s, 7.1 ps, 8.3%; branch 2 at q = (0, 0, 1/5), ×2, 40 cm⁻¹, 2.2 km/s, 3.6 ps, 3.9%; branch 4 at q = (0, 0, 1/5), ×2, 58 cm⁻¹, 2.4 km/s, 2.5 ps, 3.1%; branch 6 at q = (2/3, 0, 0), ×2, 56 cm⁻¹, 2.3 km/s, 3.6 ps, 2.5%; branch 4 at q = (1/3, 0, −1/5), ×2, 54 cm⁻¹, 2.8 km/s, 1.3 ps, 2.2%; branch 4 at q = (2/3, 0, −1/5), ×2, 52 cm⁻¹, 2.9 km/s, 0.88 ps, 1.4%; branch 2 at q = (2/3, 0, 0), ×2, 27 cm⁻¹, 3.2 km/s, 2.4 ps, 1.3%. The modes nearest Γ also stand for the longer waves that the mesh misses, so their shares, and those of the lowest frequencies, depend on the mesh. The four-phonon rates are sampled at random, so the lifetime and share of a mode that is scattered mostly that way can be far off.", "It would be 17% higher without four-phonon scattering, the same with one isotope of each element, and the same by relaxation times, which treat every collision as resisting the flow. Tunnelling between modes gives 84% of it, or 0.96 W/(m K), which is left out of the shares of the heat above. Our own correction for the longest sound waves, which phono3py's mesh samples poorly, has taken 4% off the conductivity. In grains of 100 nm, whose walls scatter every phonon, it is 1.14 W/(m K), or 100% as much. That includes 0.96 W/(m K) of tunnelling, which was calculated again with the walls' scattering added to the modes' widths. Of the heat in those grains, tunnelling aside, half is carried below 117 cm⁻¹ and nine tenths below 546, and the lowest three branches carry 30%. Tunnelling isn't calculated again for the mean values without four-phonon scattering and with one isotope of each element, but is held at 0.96 W/(m K).", "By the fitted force constants, the lowest optical mode at Γ is 31 cm⁻¹, with 68% of its kinetic energy on Li (54% on Li2) and 29% on O (15% on O7); and the lowest mode of the waves that double the cell, at the zone-boundary point q = (1, 0, 0), is 20 cm⁻¹, moving the atoms mostly along b, with 41% of its kinetic energy on Li (29% on Li2), 37% on Pb and 21% on O. Under 40 cm⁻¹ the fit can be off by tens of cm⁻¹, and can hide a weak instability. A mode can be low because its atoms are heavy, so these shares needn't show which atom is held most loosely.", "At 300 K its phonons are strongly damped. Heat then also shifts their frequencies, which is left out, and can change the value by a third or more. The widths and the four-phonon share may be too high, and the conductivity too low, since the crystal has stiff bonds, with phonons up to 1011 cm⁻¹, and where such bonds swing, as in a molecular ion, this method can overstate four-phonon scattering.", "In its harmonic spectrum, by frozen waves, a mode at Γ or on the zone's boundary is too soft, beside the calculation's noise, to be sure of its frequency or that it's real."]}, "run_times": {"this_property": ["Drawing of randomly displaced supercells: 7 s on 4 vCPUs (AMD EPYC).", "r²SCAN single point, 74 runs: from 5 s (138 atoms, 2 k-points) to 50 s (184 atoms, 2 k-points) on 16 vCPUs, summing to 22 min.", "r²SCAN DFPT permittivity and Born charges with their ground state (46 atoms, 25 k-points, further k-points of its own for the field's response): 26 s on 16 vCPUs (AMD EPYC).", "phono3py and FourPhonon, phonon Boltzmann transport with three-phonon scattering and randomly sampled four-phonon processes, after a fit of force constants to given forces (46 atoms, 90 three-phonon q-points): 48 min on 16 vCPUs (AMD EPYC).", "Together these used 19 vCPU-hours."]}}